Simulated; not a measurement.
{"formula": "MgPTe3", "space_group": "C2/m", "property": "lattice thermal conductivity", "of": {"temperature_K": 600}, "method": {"name": "the phonons' Boltzmann equation with three-phonon, four-phonon and isotope scattering, and wave-like tunnelling between branches, on forces from r²SCAN+rVV10", "program": "The DFT code, phono3py 4.13 and FourPhonon 1.3, with our own scripts for the force constants", "known_error": "In our test of r²SCAN+rVV10 near 300 K on 14 crystals of layers or chains, and none of molecules, it was typically a factor of 1.4 from the measured value, and mostly too high."}, "notes": ["The crystal is taken as perfectly ordered, and any mixing of its elements on one kind of site, as in a solid solution, would usually lower the conductivity, and greatly if their masses differ widely.", "The conductivity is a mean over directions, for the perfect lattice as it is at 0 K, whether or not that survives to this temperature.", "The force constants were fitted to the forces in 142 randomly displaced supercells, with Born charges found by perturbation theory with r²SCAN.", "Across weak bonds the value is the least sure: in three layered crystals, other random supercells moved it by 11 to 24%, and the ratio of the best direction to the worst by up to 37%.", "The strongest bonds set the cubic forces' share, which says little of a loosely held atom.", "The carriers' medians are weighted by the heat that each mode carries, and that of the free path needn't be the product of the other two. These medians follow whichever modes still carry the heat, so more scattering can raise them.", "The carriers' speed along a direction is only its part that way, and the figures that name no direction are of the mean.", "Branches are counted from the lowest at each wavevector.", "The phonons' mesh has 990 wavevectors, and a listed mode's share of the heat is that of all its equivalent wavevectors together. The modes nearest Γ also stand for the longer waves that the mesh misses, so their shares, and those of the lowest frequencies, depend on the mesh. The four-phonon rates are sampled at random, so the lifetime and share of a mode that is scattered mostly that way can be far off.", "Tunnelling between branches is in the conductivity, and is left out of the shares of the heat and of the medians.", "An element's sites are numbered in the order in which the structure lists them.", "Wavevectors q are in the reciprocal axes of the conventional cell.", "The values leave out spin–orbit coupling.", "The remaining notes are on the crystal's structure and ground state.", "Without spin–orbit coupling, a narrow gap in r²SCAN+rVV10 of a compound of Sb, Te, Hg or Tl can be too wide as well as too narrow."], "caution": "Some of these results are doubtful; see the notes after them.", "structure": {"cell": {"a": 6.957, "b": 12.052, "c": 7.622, "beta": 107.27}, "sites": [["Mg", "4g", 0, 0.1668, 0], ["P", "4i", 0.4499, 0, 0.8452], ["Te", "4i", 0.2465, 0, 0.2532], ["Te", "8j", 0.2501, 0.3322, 0.2536]], "relaxed_in": "r²SCAN+rVV10", "starting_structure": "a guess, made by putting other elements into another crystal's structure, and relaxing or resizing it with learned potentials"}, "values": {"conductivity_W_per_m_K": 1.1, "conductivity_by_axis_W_per_m_K": {"a": 1.5, "b": 1.4, "c": 0.43}, "principal_conductivities_W_per_m_K": [0.34, 1.4, 1.5], "isotopically_pure_conductivity_W_per_m_K": 1.1, "conductivity_in_100_nm_grains_W_per_m_K": 0.86, "conductivity_by_axis_within_one_100_nm_grain_W_per_m_K": {"a": 1.2, "b": 1.1, "c": 0.33}, "frequency_below_which_heat_is_carried_in_100_nm_grains_cm-1": {"50%": 35, "90%": 69}, "percent_of_heat_by_the_lowest_three_branches_in_100_nm_grains": 52, "lattice_thermal_diffusivity_mm2_per_s": 0.82, "isochoric_heat_capacity_MJ_per_m3_K": 1.33, "heat_carriers": {"median_free_path_nm": 19, "median_speed_km_per_s": 1.9, "median_lifetime_ps": 8.8, "percent_of_heat_capacity_that_carries_half_the_heat": 0.91}, "heat_carriers_along_the_best_direction": {"median_speed_km_per_s": 1.6, "median_lifetime_ps": 7.6, "percent_of_heat_capacity_that_carries_half_the_heat": 0.67}, "heat_carriers_along_the_worst_direction": {"median_speed_km_per_s": 1.2, "median_lifetime_ps": 19, "percent_of_heat_capacity_that_carries_half_the_heat": 0.1}, "frequency_below_which_heat_is_carried_cm-1": {"50%": 30, "90%": 60}, "percent_of_heat_by_frequency_cm-1": {"0 to 20": 24, "20 to 30": 25, "30 to 40": 23, "40 to 50": 15, "50 to 60": 4, "60 to 70": 3, "70 to 80": 2, "80 to 90": 2, "over 90": 3}, "percent_of_heat_by_branch": {"1": 15, "2": 16, "3": 18, "4": 41, "5": 1, "6": 1, "7 to 30": 9}, "modes_that_carry_the_most_heat": [{"branch": 4, "at": "q = (1/11, 0, 0)", "equivalent_wavevectors": 2, "frequency_cm-1": 17, "speed_km_per_s": 3.7, "lifetime_ps": 45, "percent_of_heat": 2.8}, {"branch": 4, "at": "q = (0, 1/5, 0)", "equivalent_wavevectors": 2, "frequency_cm-1": 21, "speed_km_per_s": 3.6, "lifetime_ps": 36, "percent_of_heat": 2.8}, {"branch": 4, "at": "q = (0, 1/5, 1/9)", "equivalent_wavevectors": 4, "frequency_cm-1": 22, "speed_km_per_s": 3.3, "lifetime_ps": 24, "percent_of_heat": 2.4}, {"branch": 4, "at": "q = (1/11, 0, −1/9)", "equivalent_wavevectors": 2, "frequency_cm-1": 17, "speed_km_per_s": 3.5, "lifetime_ps": 35, "percent_of_heat": 2.2}, {"branch": 4, "at": "q = (1/11, 1/5, −1/9)", "equivalent_wavevectors": 4, "frequency_cm-1": 27, "speed_km_per_s": 3.4, "lifetime_ps": 20, "percent_of_heat": 2.1}, {"branch": 4, "at": "q = (1/11, 1/5, 0)", "equivalent_wavevectors": 4, "frequency_cm-1": 26, "speed_km_per_s": 3.5, "lifetime_ps": 16, "percent_of_heat": 1.9}, {"branch": 4, "at": "q = (0, 0, 1/9)", "equivalent_wavevectors": 2, "frequency_cm-1": 12, "speed_km_per_s": 2.4, "lifetime_ps": 61, "percent_of_heat": 1.7}, {"branch": 2, "at": "q = (0, 1/5, 1/9)", "equivalent_wavevectors": 4, "frequency_cm-1": 14, "speed_km_per_s": 2.1, "lifetime_ps": 30, "percent_of_heat": 1.2}], "heat_capacity_weighted_anharmonic_linewidth_percent_of_frequency": 6.4, "that_linewidth_without_four_phonon_scattering_percent": 3.6, "cubic_forces_at_classical_thermal_displacements_percent_of_harmonic": 27, "four_phonon_percent_of_heat_carrying_phonons_scattering": 18, "tunnelling_percent_of_conductivity": 10}, "ground_state": {"method": "r²SCAN+rVV10", "program": "dft", "energy_above_hull_meV_per_atom": 52, "magnetic_order": "none"}, "notes_on_the_results": {"notes": ["The direction of the lowest principal value lies 1° from the normal to a and b.", "The conductivity would be 27% higher without four-phonon scattering, and 3% lower in the relaxation-time approximation.", "Our own correction for the longest sound waves, which phono3py's mesh samples poorly, gives 10% of the conductivity.", "The grains' walls are taken to scatter every phonon. The conductivity in grains includes 0.11 W/(m K) of tunnelling, which was calculated again with the walls' scattering added to the modes' widths. The values by axis within one grain include tunnelling.", "Tunnelling isn't calculated again for the mean values without four-phonon scattering and with one isotope of each element, but is held at 0.11 W/(m K).", "By the fitted force constants, the lowest optical mode at Γ is 11 cm⁻¹, with 93% of its kinetic energy on Te (63% on Te2 and 30% on Te1); and the lowest mode of the waves that double the cell, at q = (0, 0, 1/2), is 10 cm⁻¹, with 93% of its kinetic energy on Te (61% on Te2 and 32% on Te1). Under 40 cm⁻¹ the fit can be off by tens of cm⁻¹, and can hide a weak instability. A mode can be low because its atoms are heavy, so these shares needn't show which atom is held most loosely.", "At 600 K its phonons are strongly damped. Heat then also shifts their frequencies, which is left out, and can change the value by a third or more.", "In its harmonic spectrum, by frozen waves, a mode at Γ or on the zone's boundary is too soft, beside the calculation's noise, to be sure of its frequency or that it's real."]}, "run_times": {"this_property": ["Drawing of randomly displaced supercells: 1 s on 4 vCPUs (AMD EPYC).", "r²SCAN+rVV10 single point, 142 runs: from 7 s (40 atoms, 6 k-points) to 31 s (50 atoms, 16 k-points) on 16 vCPUs (AMD EPYC), summing to 31 min.", "r²SCAN+rVV10 single point, 4 runs (30 atoms, 6 k-points): 21 to 23 s each on 4 vCPUs (AMD EPYC), summing to 89 s.", "r²SCAN DFPT permittivity and Born charges with their ground state (10 atoms, 100 k-points, 180-point k-mesh for the density and further k-points of its own for the field's response): 96 s on 16 vCPUs (AMD EPYC).", "phono3py and FourPhonon, phonon Boltzmann transport with three-phonon scattering and randomly sampled four-phonon processes, after a fit of force constants to given forces (10 atoms, 990 three-phonon q-points): 5.2 min on 16 vCPUs (AMD EPYC).", "Together these used 10 vCPU-hours."]}}